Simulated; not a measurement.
{"formula": "TlAgAuS2", "space_group": "P2/c", "property": "relaxed structure and formation energy", "method": {"name": "r²SCAN", "program": "our DFT code", "known_error": "On compounds other than oxides and halides in our tests, it missed measured formation enthalpies by 0.06 eV per atom and volumes by 1.6% on average. Its competing phases and elements may have used any of our builds. Put on one zero, their energies agreed within 0.13 meV per atom in nine of ten, but about one magnetic run in fifty ended in another state."}, "notes": ["The values with spin–orbit coupling rest on a further run, with no atom moved. All the others leave it out. In our tests on six compounds, our DFT code and VASP differed by 0.01 eV per atom on average in the coupling's effect on the formation energy.", "The hull is built from a list of measured and predicted phases of these elements, in the same method. Most of those were relaxed by a learned potential and then loosely by DFT, which in a few left the potential's cell as it was.", "In our tests the cohesive energies of 22 transition metals missed by 0.4 eV per atom on average, and a compound carries its elements' errors in proportion.", "Without spin–orbit coupling, which lowers free atoms of Tl, Pb, Bi and Po, the cohesive energy is too high.", "The states at the Fermi level are averaged over about 0.1 eV.", "The formation energy is relative to hcp Tl, fcc Ag, fcc Au and orthorhombic S₈.", "Our list of phases has no other structure of this formula, so none was compared."], "structure": {"cell": {"a": 6.763, "b": 4.847, "c": 7.258, "beta": 96.56}, "sites": [["Tl", "2e", 0, 0.4037, 0.25], ["Ag", "2f", 0.5, 0.9903, 0.25], ["Au", "2b", 0.5, 0.5, 0], ["S", "4g", 0.2476, 0.1775, 0.9768]], "relaxed_in": "r²SCAN", "before_relaxation": {"source": "a calculated one from the Alexandria database", "space_group": "P2/c", "cell": {"a": 6.735, "b": 4.996, "c": 7.334, "beta": 95.57}, "sites": [["Tl", "2e", 0, 0.4204, 0.25], ["Ag", "2f", 0.5, 0.9905, 0.25], ["Au", "2b", 0.5, 0.5, 0], ["S", "4g", 0.2507, 0.1772, 0.9814]]}}, "values": {"formation_energy_eV_per_atom": -0.191, "energy_above_hull_meV_per_atom": 65, "cohesive_energy_eV_per_atom": 3.05, "band_gap_eV": 0.0, "states_at_fermi_level_per_eV_per_atom": 0.43, "unenhanced_sommerfeld_coefficient_mJ_per_K2_per_mol_of_atoms": 1.01, "density_g_per_cm3": 8.06, "volume_Å3_per_atom": 23.63, "magnetic_order": "none", "formation_energy_with_spin_orbit_eV_per_atom": -0.163, "band_gap_with_spin_orbit_eV": 0.0, "states_at_fermi_level_with_spin_orbit_per_eV_per_atom": 0.43, "dimensions_of_bonding": 3, "is_polar": false, "nearest_neighbours_Å": {"Au–S": 2.31, "Ag–S": 2.63, "Tl–S": 2.95}, "neighbours": {"Tl": "4 S (2 at 2.95 and 2 at 3.00 Å) [TlS₄, with angles of 95, 102, 107 and 136°; 2 more S at 3.58 Å]", "Ag": "4 S at 2.63 Å and 4 Au (2 at 2.99 and 2 at 3.06 Å)", "Au": "2 S at 2.31 Å (180° apart) and 4 Ag (2 at 2.99 and 2 at 3.06 Å)", "S": "1 Au at 2.31 Å, 2 Ag at 2.63 Å and 2 Tl at 2.95 and 3.00 Å"}, "shortest_distances_of_other_pairs_Å": {"Au–Au": 3.63, "Ag–Ag": 3.63, "Tl–Au": 3.68, "Tl–Tl": 3.75, "Tl–Ag": 3.93}, "lowest_mixture_of_other_formulas": [{"formula": "Tl2Au4S3", "space_group": "Pmmn", "share_of_atoms": 0.45, "formation_energy_eV_per_atom": -0.31, "structure_is_from": "the Materials Project"}, {"formula": "Tl2Ag4S3", "space_group": "Pmmn", "share_of_atoms": 0.36, "formation_energy_eV_per_atom": -0.256, "structure_is_by_analogy": true}, {"formula": "AgS2", "space_group": "Pa-3", "share_of_atoms": 0.12, "formation_energy_eV_per_atom": -0.08, "structure_is_by_analogy": true}, {"formula": "Tl2S5", "space_group": "P2_12_12_1", "share_of_atoms": 0.07, "formation_energy_eV_per_atom": -0.201, "structure_is_from": "the Materials Project"}], "energy_above_that_mixture_meV_per_atom": 65}, "notes_on_the_results": {"notes": ["DFT reaches this structure both by itself and after a learned potential has taken the relaxation's first steps. No distortion of lower symmetry was looked for, except any that an order of spins or orbitals brings, so the crystal may be unstable against one.", "Through its 4 S, Tl shares edges with 2 Tl, and corners with 8 Ag. Through its 4 S, Ag shares edges with 2 Ag, and corners with 8 Tl. That count leaves out Au.", "No lower state came from starting with parallel spins."]}, "run_times": {"relaxation_and_ground_state": ["The learned potential PET-MAD, first guess at the structure, which DFT may not use (10 atoms): 18 s on 4 vCPUs (AMD EPYC).", "Our DFT code, r²SCAN single point, 3 runs (10 atoms): from 15 s (144 k-points, light settings) to 25 s (48 k-points, spin-polarised) on 4 vCPUs (Intel Xeon), summing to 61 s.", "Our DFT code, r²SCAN single point, 3 runs (10 atoms): from 7 s (144 k-points, spin-polarised, light settings) to 11 s (360 k-points) on 16 vCPUs (Intel Xeon), summing to 27 s.", "Our DFT code, r²SCAN relaxation, 3 runs (10 atoms): from 7 s (72 k-points, 5 steps) to 16 s (160 k-points, 7 steps) on 16 vCPUs (Intel Xeon), summing to 31 s.", "Our DFT code, r²SCAN single point with band energies (10 atoms, 210 k-points, bands at 286 k-points): 14 s on 16 vCPUs (Intel Xeon).", "Our DFT code, r²SCAN single point with density of states (10 atoms, 80 k-points, 640-point k-mesh for the density of states): 12 s on 16 vCPUs (Intel Xeon).", "Our DFT code, r²SCAN+SOC single point with density of states (10 atoms, 80 k-points, 640-point k-mesh for the density of states): 40 s on 16 vCPUs (Intel Xeon).", "Together these used 38 vCPU-minutes."]}}